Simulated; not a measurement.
{"formula": "Zr3RhPd2", "space_group": "Cmmm", "property": "orbital make-up of the electronic states", "method": {"name": "r²SCAN, with Löwdin's projections of the states", "program": "our DFT code", "known_error": "In our tests on 61 crystals, our DFT code and VASP agreed within 0.05 eV on a centre and 1 point on a share nine times in ten, but another choice of orbitals often changes a share by 10 to 60% of itself, and typically moves a centre by 0.1 eV, or by 0.3 for an early metal's d and 0.7 for a metal's p."}, "notes": ["Our DFT code projects the states on free atoms' orbitals, made orthogonal by Löwdin's method, and our own script averages over energy, so counts and shares are approximate.", "A shell's centre is the mean energy of the middle 80% of its filled states, over all its element's atoms, and its marks are the means around their 10% and 90% points. Its count includes its share of the bonds, so a formally empty shell has one too.", "Energies are from the Fermi level, and states are counted down to −12 eV, or −17 for Zr 4d. A shell may have gaps between its marks, so its centre is a mean and needn't be a level. Weight in a distant band can pull a mark far out, and the centre too.", "Densities of states are of both spins, and are converged to about 5%, except beside narrow peaks and in dips. Those at the Fermi level are averaged over about 0.1 eV, so beside a steep edge they take in its tail.", "The rest of the states lies in shells that aren't named, such as most elements' outer s, or in no orbital, as between the atoms. Most metals' empty p shells aren't projected on, so their neighbours' counts and shares take in part of that weight."], "values": {"filled_shells": {"Zr 4d": {"electrons_per_atom": 2.9, "centre_eV": -2.54, "lower_mark_eV": -4.8, "upper_mark_eV": -0.3}, "Rh 4d": {"electrons_per_atom": 8.3, "centre_eV": -3.31, "lower_mark_eV": -4.5, "upper_mark_eV": -1.8}, "Pd 4d": {"electrons_per_atom": 9.2, "centre_eV": -3.78, "lower_mark_eV": -4.8, "upper_mark_eV": -2.3}}, "states_at_the_fermi_level_per_eV_per_atom": 0.98, "mean_states_per_eV_per_atom_in_ranges_from_the_fermi_level": {"−1.5 to 0 eV": 0.64, "−0.3 to 0 eV": 0.9, "0 to 0.3 eV": 0.99, "0 to 1.5 eV": 1.04}, "shares_at_the_fermi_level_percent": {"Zr 4d": 65, "Pd 4d": 11, "Rh 4d": 9, "the rest": 15}, "states_at_the_fermi_level_per_eV_per_atom_of_its_element": {"Zr 4d": 1.27, "Rh 4d": 0.51, "Pd 4d": 0.33}}, "structure": {"cell": {"a": 4.679, "b": 14.587, "c": 3.215}, "sites": [["Zr", "2a", 0, 0, 0], ["Zr", "4i", 0, 0.343, 0], ["Rh", "2c", 0.5, 0, 0.5], ["Pd", "4j", 0, 0.1827, 0.5]], "relaxed_in": "r²SCAN", "starting_structure": "a calculated one from the Alexandria database"}, "ground_state": {"method": "r²SCAN", "program": "our DFT code", "energy_above_hull_meV_per_atom": 82, "magnetic_order": "none"}, "notes_on_the_results": {"notes": ["Within 1.5 eV of the Fermi level the density of states, per eV and atom and averaged over about 0.1 eV, is highest (1.16) at +0.65 eV. Within 1.5 eV of the Fermi level it is lowest (0.44) at −1.35 eV."]}, "run_times": {"this_property": ["Our DFT code, r²SCAN single point with density of states (6 atoms, 704 k-points, 4,500-point k-mesh for the density of states): 25 s on 16 vCPUs (AMD EPYC)."]}}